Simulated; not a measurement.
{"formula": "BaTa2O6", "space_group": "P-31m", "property": "band gap under pressure", "method": {"name": "r²SCAN, from cells of slightly less and more volume with the shape and atoms relaxed, at 0 K", "program": "dft", "known_error": "In our tests of r²SCAN on nine mostly stiff crystals without moments, the gap's dE/d ln V was on average 1.0 eV from the measured one and its dE/dP 7 meV per GPa, though a soft crystal's error per GPa can be many times that."}, "notes": ["The slopes leave out spin–orbit coupling, which can change them.", "The remaining notes are on the crystal's structure and ground state.", "In a wide-gap oxide of Ti, V, Nb, Ta, Mo or W, the gap in r²SCAN is typically 0 to 15% below the measured edge of absorption, by our tests."], "caution": "Some of these results are doubtful; see the notes after them.", "values": {"gap_slope_with_pressure_meV_per_GPa": 4.6, "gap_slope_with_log_volume_eV": -0.39, "least_direct_gap_slope_with_log_volume_eV": -1.65, "hydrostatic_bulk_modulus_GPa": 83.5}, "structure": {"cell": {"a": 5.351, "c": 5.679}, "sites": [["Ba", "1a", 0, 0, 0], ["Ta", "2d", "1/3", "2/3", 0.5], ["O", "6k", 0.3953, 0, 0.303]], "relaxed_in": "r²SCAN", "starting_structure": "a calculated one from the Alexandria database"}, "ground_state": {"method": "r²SCAN", "program": "dft", "energy_above_hull_meV_per_atom": 17, "band_gap_eV": 4.86, "band_gap_with_spin_orbit_eV": 4.81, "magnetic_order": "none"}, "notes_on_the_results": {"notes": ["With 2% less and more volume (steps of 0.02 in ln V), and the shape and atoms relaxed, the pressure changes by +1.73 and −1.61 GPa, which is a bulk modulus of 83.5 GPa. Each 1% of volume changes a by 0.13% and c by 0.74%.", "The r²SCAN gap changes by +8 meV when squeezed and by −8 meV when stretched, so dE/d ln V is −0.39 eV and dE/dP is 4.6 meV per GPa.", "The least direct gap changes by +35 meV when squeezed and by −31 meV when stretched, so its dE/d ln V is −1.65 eV and its dE/dP is 19.8 meV per GPa.", "A slope of under 1 eV in the volume is within the method's error, so even its sign is unsure.", "The remaining notes are on the crystal's structure and ground state.", "The crystal lies 17 meV per atom above another structure of this formula, one built by analogy with a form of BaNb₂O₆, in space group Pbam."]}, "run_times": {"this_property": ["r²SCAN relaxation in a fixed cell, 5 runs (9 atoms, 7×7×7 k-mesh): from 5 s (3 steps) to 11 s (4 steps) on 16 vCPUs (AMD EPYC), summing to 39 s.", "r²SCAN single point with band energies, 3 runs (9 atoms, 81 k-points, bands at 39 k-points): 10 to 11 s each on 4 vCPUs (AMD EPYC), summing to 31 s.", "Together these used 12 vCPU-minutes."]}}